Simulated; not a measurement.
{"formula": "SiC", "space_group": "P6_3mc", "property": "point defect", "of": {"defect": "Sr on C's site", "site": ["C", "2a", 0, 0, 0.1874]}, "method": {"name": "HSE06 supercell at one k-point, with the atoms relaxed from where r²SCAN left them after a search in PBEsol, and corrected for its size, with r²SCAN's changes of energy in a larger supercell of 184 atoms", "program": "VASP 6.6.1, with our DFT code for the band gap and the permittivities, and pydefect 0.10.1 for the correction", "known_error": "This sort of defect wasn't checked systematically, but donors' levels deeper than 0.1 eV were 0.3 eV from measured ones on average, and anion vacancies' 0.5 eV; those tests had no larger supercell and no relaxation in the hybrid. This method failed a later check on impurities of many sorts, though it would have passed without the cases in Ge. It missed 11 of 52 measured levels, and we allowed at most a fifth. With each missed one put at a band edge, it was off by 17% of the gap on average, and a guess of mid-gap by 24%. That leaves out 54 more, which it hadn't settled or hadn't been run for. Of the 33 in hosts other than Ge it missed 2, and was off by 9%, against that guess's 24%."}, "notes": ["The remaining notes are on the crystal's structure and ground state.", "A crystal with this formula and space group has been made, but this one began from another, predicted structure, and needn't have the same arrangement of atoms.", "The gap in r²SCAN is typically 20 to 30% too narrow, by our tests."], "caution": "Some of these results are doubtful; see the notes after them.", "values": {"host_band_gap_eV": 3.14, "stable_charges": [4, 3, 2, 1, -1], "further_charges_may_be_stable": true, "transition_levels": [{"charges": "+4/+3", "above_valence_band_eV": 0.57, "below_conduction_band_eV": 2.57}, {"charges": "+3/+2", "above_valence_band_eV": 1.55, "below_conduction_band_eV": 1.6}, {"charges": "+2/+1", "above_valence_band_eV": 1.97, "below_conduction_band_eV": 1.17}, {"charges": "+1/-1", "above_valence_band_eV": 2.68, "below_conduction_band_eV": 0.46}], "capture_of_a_carrier": {"charge_before": 3, "captures": "electron", "zero_phonon_line_eV": 1.6, "relaxation_energy_eV": 0.24, "mean_phonon_energy_meV": 75, "huang_rhys_factor": 3.3, "classical_barrier_to_nonradiative_capture_eV": 1.88, "emission_peak_if_radiative_eV": 1.35, "emission_width_at_300_K_eV": 0.34}}, "structure": {"cell": {"a": 3.078, "c": 10.076}, "sites": [["Si", "2a", 0, 0, 0], ["Si", "2b", "1/3", "2/3", 0.2501], ["C", "2a", 0, 0, 0.1874], ["C", "2b", "1/3", "2/3", 0.4381]], "relaxed_in": "r²SCAN", "starting_structure": "a calculated one from the Alexandria database"}, "ground_state": {"method": "r²SCAN", "program": "our DFT code", "energy_above_hull_meV_per_atom": 0, "magnetic_order": "none"}, "notes_on_the_results": {"notes": ["Charges from +4 to −2 were calculated, in a supercell of 96 atoms whose images lie 10.1 Å apart. There, at one mean-value k-point, away from Γ, VASP relaxed 57 defect structures with PBEsol, and then, with r²SCAN, the best at each charge that the defect held. A relaxation stops, often at its first step in the second functional, once it is predicted to gain under 4 meV more in the first or 8 meV in the second, and that gain is counted. One that runs out of steps may have up to 50 meV left. The size correction (after Kumagai and Oba) uses a static permittivity of 9.8 to 10.4 by axis. Each of two sites of C had its own search through the charges. The numbers here are for the site C1, on which the defect costs least in r²SCAN, to within 0.05 eV, at a charge of +1.", "VASP then relaxed the perfect cell and seven of the defect's structures in HSE06, on the same lattice. The perfect cell's atoms hardly moved. The valence-band top is the perfect cell's highest level, moved by r²SCAN's step from its k-point to the true top, and the gap of 3.1 eV is HSE06's by our DFT code.", "With r²SCAN, VASP also relaxed the states that are stable or nearly so in a larger supercell, of 184 atoms whose images lie 13.0 Å apart, and corrected them likewise. That changed their energies by −0.18 eV at +4, −0.14 eV at +3, −0.11 eV at +2, −0.12 eV at +1, +0.01 eV at 0 and −0.20 eV at −1. HSE06 wasn't run in that cell, and its energies at those charges are given the same changes.", "As the Fermi level rises through the gap, the defect's charge goes from +4 to +3, then +2, then +1, then −1. (+4/+3) lies 0.57 eV above the valence-band top and 2.57 eV below the conduction-band bottom. (+3/+2) lies 1.55 eV above the valence-band top and 1.60 eV below the conduction-band bottom. (+2/+1) lies 1.97 eV above the valence-band top and 1.17 eV below the conduction-band bottom. (+1/−1) lies 2.68 eV above the valence-band top and 0.46 eV below the conduction-band bottom. It takes more than one electron at once (negative U), and there the charge 0 lies 0.17 eV higher.", "Counting from the valence-band top, the study from r²SCAN's energies, in the same gap, has (+4/+3) at 0.61 eV; (+3/+2) at 1.64 eV; (+2/+1) at 2.02 eV; (+1/−1) at 2.76 eV.", "At a charge of −1, with one unpaired electron and 72% of the atoms' spin on two Si and one Sr, it has 5 C at 2.52 to 2.95 Å and 6 Si at 2.54 to 2.94 Å, where C had 4 Si at 1.89 Å and 1 C at 3.08 Å, and lies 0.9 Å off the site, and 2 Si atoms have moved 1.0 Å away from the defect's site. At a charge of +1, with one unpaired electron and 73% of the atoms' spin on two Si and one Sr, it has 6 Si at 2.54 to 2.91 Å and 4 C at 2.60 Å, where C had 4 Si at 1.89 Å, and lies 0.9 Å off the site, and 2 Si atoms have moved 1.0 to 1.1 Å away from the defect's site. At a charge of +2, it has 6 Si at 2.54 to 2.89 Å and 5 C at 2.57 to 3.09 Å, where C had 4 Si at 1.89 Å and 1 C at 3.08 Å, and lies 0.9 Å off the site, and 2 Si atoms have moved 1.0 to 1.1 Å away from the defect's site. At a charge of +3, with one unpaired electron and 52% of the atoms' spin on one Si, it has 6 Si at 2.54 to 2.90 Å and 6 C at 2.57 to 3.08 Å, where C had 4 Si at 1.89 Å and 2 C at 3.08 Å, and lies 0.9 Å off the site, and 2 Si atoms have moved 1.0 to 1.1 Å away from the defect's site. At a charge of +4, it has 6 Si at 2.54 to 2.91 Å and 6 C at 2.56 to 3.07 Å, where C had 4 Si at 1.89 Å and 2 C at 3.08 Å, and lies 0.9 Å off the site, and 2 Si atoms have moved 1.0 to 1.1 Å away from the defect's site.", "The defect's own relaxation in HSE06 gained 0.02 eV at +4, 0.02 eV at +3, 0.02 eV at +2, 0.02 eV at +1, 0.01 eV at 0, 0.02 eV at −1 and 0.02 eV at −2.", "At a charge of +3 the defect can capture an electron from the conduction-band bottom, which frees 1.60 eV. The atoms then move, by 0.7 amu^½ Å in mass-weighted distance, and give 0.24 eV to phonons, so the emission peaks at 1.35 eV. Of that relaxation, 0.07 eV is the correction for the cell's size, mostly for the ions' polarisation beyond it. The motion and its forces are only those within the cell. By the forces that set off that motion, the phonons' mean energy is 75 meV, and so the Huang–Rhys factor is 3.3. That makes the band 0.32 eV wide at half its height in the cold, and 0.34 eV at 300 K. The two states' parabolas cross 1.9 eV up, which is the classical barrier to capture without light. Any error in HSE06's gap passes into these energies. Stiff modes rule the phonons' mean energy, so the Huang–Rhys factor is a lower bound. In our one test, HSE06 put the emission of C in GaN 0.6 eV too low.", "Not every starting structure settled in the search for a distortion that traps an electron at a charge of +2, so a lower state at a charge of +1 may have been missed.", "The levels on the other site are only for information, and are from r²SCAN's energies in the first supercell, counted from HSE06's valence-band top. On C2 it costs 0.62 eV more in mid-gap, and has (+4/+3) at 0.73 eV; (+3/+2) at 0.96 eV; (+2/0) unsettled at 2.02 eV; (0/−1) at 2.44 eV; (−1/−2) at 2.93 eV. So a lower state on another site may have been missed.", "No charge more positive than +4 was calculated, though it may reach one, so a level may be missing. Only the nearest neighbours are listed, so longer bonds may be left out. An element's sites are numbered in the order in which the structure lists them.", "HSE06 often makes so wide a gap too narrow, by a few tenths of an eV or, in the widest, by over 2 eV, so levels may lie further from one edge or both than is given, and one just inside the true gap may be missed.", "The functionals r²SCAN, HSE06 and DD-RSH-CAM agree that this defect can turn positive (a donor level) or negative (an acceptor level), and that it is stable at a charge of +4, +3, +2, +1 and −1. A level counts here however deep it is, and needn't dope the crystal. Further charges may be stable in each. Of the levels that can be compared, (+1/−1) differs most: r²SCAN, HSE06 and DD-RSH-CAM put it 88%, 85% and 84% of the way up their gaps, and differ by 4% of the gap. These results aren't independent: each hybrid starts from r²SCAN's structures and spins and tries no other charge, and r²SCAN takes HSE06's band edges.", "Across a series of dopants on C's site in this crystal, r²SCAN, HSE06 and DD-RSH-CAM mostly agree on the trend of the levels that all three give as values. Among 26 dopants, 612 pairs of those levels have the same charges and lie at least 5% of the gap apart in some functional, and all three put 551 of these pairs in the same order. That leaves out any level that one of them doesn't settle, on which they may agree less. On whether a dopant can turn positive, negative, both or neither anywhere in the gap, they agree for 20 of the 24 whose stable charges all three give."]}, "run_times": {"this_property": ["Our DFT code, r²SCAN single point (8 atoms, 192 k-points): 10 s on 4 vCPUs (Intel Xeon).", "Our DFT code, HSE06 single point with band energies (8 atoms, 192 k-points, bands at 2 k-points): 10 s on 16 vCPUs (Intel Xeon).", "Our DFT code, r²SCAN single point with band energies (8 atoms, 300 k-points, bands at 4 k-points): 7 s on 4 vCPUs (Intel Xeon).", "Our DFT code, r²SCAN DFPT Γ-point phonons, permittivity and Born charges with their ground state (8 atoms, 192 k-points, further k-points of its own for the field's response): 13 s on 16 vCPUs (Intel Xeon).", "pydefect, finite-size charge corrections, 79 runs: 2 to 4 s each on 4 vCPUs, summing to 2.9 min.", "Its runs, timed or not, include those on the perfect crystal, and the semilocal search for the defect's structures."]}}